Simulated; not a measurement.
{"material": "amorphous Si₂N₂O", "defect": "S in place of O", "method": "These results are calculated by density functional theory, in the hybrid HSE06 unless a key names another functional. The film is modelled by 6 periodic cells, with no surface, which were chosen from 32 for a low energy, a wide gap and few dangling bonds. First the learned potential PET-MAD-S 1.6 quenched 1 from the melt at about 60 K/ps, with springs to keep hot anions from pairing; learned NEP potentials quenched 5 from the melt at about 4 K/ps and a chosen density, with springs against gas molecules, and the learned PET-MAD-S 1.6 annealed those. r²SCAN then aged each by keeping whichever of over 100 local disturbances lowered it, and r²SCAN+rVV10 relaxed it to zero stress. Plain r²SCAN then relaxed its atoms once more. Each site is a random O atom of a cell. The film only relaxes about the defect, and isn't melted or annealed with it, so an impurity that was there during growth may be bonded otherwise. Our plane-wave PAW DFT code relaxed each charge at fixed volume and spin, first in r²SCAN (500 eV) from distorted starts and from the neighbouring charges' structures, and then in HSE06 (450 eV) from the best of those, at the k-point (¼, ¼, ¼), with Γ too for the band edges. Spin–orbit coupling and zero-point motion are left out. Charged cells have Kumagai and Oba's correction, and vertical levels that of Gake et al., both in our own code, with the film's dielectric constants from perturbation theory in r²SCAN, at Γ in one to three of its cells.", "known_error": "In our tests, mostly on vacancies, H and main-group guests in oxides and nitrides, a site's thermodynamic level in HSE06 moved by 0.05 eV in VASP at the same structures (root mean square), by 0.2 in a cell four times as large, and by 0.2 with 60% more starts, which moved a mean of six sites by 0.1. Most hardly moved, and a few by 1 eV or more. Those starts moved HSE06's vertical levels by 0.4 eV, and formation energies in both HSE06 and r²SCAN by 0.2, apart from two sites in Si₃N₄. Where we compared them, HSE06's gaps of such cells lay from about 1.5 eV under measured ones (SiO₂ and AlN) to about 1 over (Nb₂O₅), so whether a level near an edge is in a real film's gap isn't settled.", "check_against_measurements": "We found no measured level of an identified defect in an amorphous nitride. In HSE06, eleven vertical levels in amorphous oxides were 0.9 eV from measured absorption, photoemission and detrapping energies (root mean square), which misses our bar of 0.6, though an absorption also has the attraction that these leave out. The error in a change was 1.2 eV, against 2.1 for predicting none. HSE06's thermodynamic levels in two silicate glasses failed against redox potentials in melts: under 80% of pairs were in order, and changes were worse than predicting none. A melt compensates each charge and these cells don't, and the errors follow the defect's charge, by about 1 eV for each unit.", "definitions": "A level is the Fermi level at which two relaxed charges are equal in energy, whatever barrier lies between them. A vertical level keeps the atoms of its first charge, and has no attraction between electron and hole. Each method's edges are its own highest filled and lowest empty levels of the same cell with nothing added. They can be tail states, and they and the film's own traps can lie on the miscoordinated atoms that a fast quench leaves. U is the level at which a charge gains an electron less that at which it loses one. It is given only at sites where every carrier is on or beside the defect, so its mean needn't be the difference of the mean levels. A carrier counts as spread if under about half of it lies in a sphere of 15 atoms' volume. So small a cell can't hold a shallow, hydrogen-like state. A state with no unpaired electron is spin-restricted. Each method has its own state of each charge, which is the lowest that it found, except that one with a spread carrier has to be 0.7 eV lower to count, and one with a carrier trapped elsewhere 0.5 eV. Charges that weren't tried can be lower, as the film itself can trap further carriers. A bond is any contact within 0.45 Å of the covalent radii's sum that no third atom bridges at over 80°. Formation energies have the Fermi level at the method's own valence edge, and exchange atoms with orthorhombic S₈ and O₂ molecules. They leave out what the glass itself gained, where undoing the defect shows a gain. An atom's spin or share is that in its Voronoi cell.", "charges_tried": ["+2", "+1", "0", "−1"], "site": "2 of 6", "place_angstrom": [10.62, 1.09, 1.84], "bonds_of_the_O_that_was_there_in_r2scan": "Si at 1.61, Si at 1.61 Å", "the_host_cells_atoms_by_number_of_bonds_in_r2scan": {"N": {"3": 44}, "O": {"2": 21, "3": 1}, "Si": {"4": 43, "5": 1}}, "structure_before_relaxing_made_from_the_r2scan_host": {"lattice_angstrom": [[11.263, -0.016, 0.034], [-0.017, 10.903, 0.056], [0.034, 0.056, 10.665]], "positions_angstrom": {"N1": [6.02, 0.72, 3.54], "N2": [8.65, 7.94, 7.77], "N3": [4.71, 7.51, 4.01], "N4": [7.74, 3.04, 8.18], "N5": [6.32, 3.41, 5.76], "N6": [2.37, 7.29, 5.45], "N7": [6.5, 10.7, 0.97], "N8": [9.62, 5.68, 1.91], "N9": [10.69, 3.6, 8.2], "N10": [6.73, 6.62, 5.93], "N11": [1.25, 10.53, 1.09], "N12": [2.36, 8.03, 0.31], "N13": [1.79, 3.39, 8.07], "N14": [4.74, 6.95, 9.86], "N15": [2.64, 7.97, 8.29], "N16": [6.69, 5.69, 8.48], "N17": [4.61, 8.49, 6.54], "N18": [7.08, 6.24, 0.83], "N19": [3.99, 10.61, 2.2], "N20": [11.16, 1.14, 9.6], "N21": [6.16, 3.87, 10.51], "N22": [10.05, 3.63, 3.53], "N23": [0.13, 8.1, 6.72], "N24": [7.45, 0.67, 6.04], "N25": [9.88, 1.01, 4.5], "N26": [3.45, 3.3, 0.99], "N27": [0.91, 2.76, 0.24], "N28": [10.05, 10.53, 7.37], "N29": [9.3, 9.41, 5.38], "N30": [0.41, 9.38, 9.29], "N31": [7.08, 8.58, 10.02], "N32": [9.05, 10.04, 9.87], "N33": [0.37, 3.45, 5.36], "N34": [3.88, 5.75, 7.33], "N35": [4.93, 4.99, 4.56], "N36": [2.87, 6.47, 2.73], "N37": [0.07, 6.18, 4.13], "N38": [4.34, 9.75, 10.13], "N39": [4.14, 2.52, 3.79], "N40": [4.3, 4.11, 8.98], "N41": [4.5, 10.82, 5.25], "N42": [9.05, 2.83, 6.14], "N43": [6.81, 9.15, 4.66], "N44": [0.33, 7.7, 1.61], "O45": [0.87, 5.58, 6.73], "O46": [2.13, 9.99, 6.81], "O47": [8.67, 4.71, 10.08], "O48": [5.34, 8.25, 1.4], "O49": [2.15, 9.01, 3.32], "O50": [9.45, 7.24, 10.31], "O51": [1.65, 5.37, 0.57], "O52": [4.24, 11.06, 7.78], "O53": [6.55, 0.19, 8.98], "O54": [9.15, 7.69, 3.39], "O55": [7.66, 3.94, 2.01], "O56": [3.64, 3.22, 6.32], "O57": [5.13, 4.85, 2.14], "O58": [8.9, 5.35, 7.1], "O59": [8.79, 10.11, 2.89], "O60": [8.21, 1.54, 2.19], "O61": [2.38, 0.68, 3.57], "O62": [4.5, 1.57, 9.88], "O63": [5.68, 2.27, 1.63], "O64": [7.86, 5.13, 4.17], "O65": [1.39, 3.97, 2.74], "Si66": [9.17, 3.78, 7.54], "Si67": [4.98, 9.83, 1.1], "Si68": [5.76, 7.96, 5.31], "Si69": [3.78, 10.08, 6.59], "Si70": [7.27, 4.25, 9.29], "Si71": [7.35, 10.28, 10.2], "Si72": [10.47, 6.95, 2.75], "Si73": [2.31, 10.43, 2.49], "Si74": [4.16, 0.69, 3.67], "Si75": [7.44, 2.35, 6.53], "Si76": [3.55, 8.22, 9.74], "Si77": [7.74, 6.49, 7.34], "Si78": [1.84, 6.79, 1.35], "Si79": [8.65, 8.37, 9.45], "Si80": [8.77, 5.95, 0.44], "Si81": [2.97, 7.76, 3.92], "Si82": [6.52, 4.7, 1.21], "Si83": [4.6, 3.12, 10.29], "Si84": [6.26, 10.78, 5.0], "Si85": [4.7, 3.4, 5.12], "Si86": [1.82, 3.86, 1.15], "Si87": [3.39, 7.29, 6.86], "Si88": [8.44, 8.99, 4.02], "Si89": [8.8, 4.58, 2.96], "Si90": [10.44, 10.63, 9.03], "Si91": [3.3, 4.08, 7.65], "Si92": [0.54, 2.77, 9.19], "Si93": [6.69, 1.04, 2.08], "Si94": [9.17, 0.13, 5.87], "Si95": [4.92, 0.19, 9.16], "Si96": [4.42, 5.98, 3.3], "Si97": [4.96, 5.7, 8.7], "Si98": [6.57, 5.06, 5.15], "Si99": [0.39, 1.11, 0.57], "Si100": [9.43, 0.71, 2.86], "Si101": [6.05, 7.44, 0.16], "Si102": [0.29, 4.42, 3.88], "Si103": [0.62, 4.0, 6.96], "Si104": [0.92, 8.96, 0.34], "Si105": [0.73, 6.83, 5.68], "Si106": [1.29, 8.92, 7.8], "Si107": [9.85, 8.82, 6.84], "Si108": [4.48, 3.11, 2.29], "Si109": [10.15, 2.64, 4.91], "S110": [10.62, 1.09, 1.84]}}, "gap_in_hse06_ev": 4.63, "gap_in_r2scan_ev": 3.67, "levels": [{"charges": "+2/+1", "above_valence_edge_in_hse06_ev": -0.46, "below_conduction_edge_in_hse06_ev": 5.09, "above_valence_edge_in_r2scan_ev": -1.19, "notes_on_hse06": ["Here it lies below the valence edge, so charge +2 is at best metastable."]}, {"charges": "+1/0", "above_valence_edge_in_hse06_ev": 0.18, "below_conduction_edge_in_hse06_ev": 4.45, "above_valence_edge_in_r2scan_ev": -0.38}, {"charges": "0/−1", "above_valence_edge_in_hse06_ev": 4.38, "below_conduction_edge_in_hse06_ev": 0.24, "above_valence_edge_in_r2scan_ev": 3.62, "notes_on_hse06": ["Here the spin changes on the atoms beside the S, and hardly on the S itself."]}], "vertical_levels": [{"from_charge": "+2", "to_charge": "+1", "above_valence_edge_in_hse06_ev": 1.69, "below_conduction_edge_in_hse06_ev": 2.94}, {"from_charge": "+1", "to_charge": "0", "above_valence_edge_in_hse06_ev": 1.29, "below_conduction_edge_in_hse06_ev": 3.34}, {"from_charge": "−1", "to_charge": "0", "above_valence_edge_in_hse06_ev": 2.67, "below_conduction_edge_in_hse06_ev": 1.96}], "u_by_charge_in_hse06_ev": {"+1": 0.64, "0": 4.21}, "states_in_hse06": [{"charge": "+2", "unpaired_electrons": 0, "carriers": "on or beside the defect", "formation_energy_in_r2scan_ev": 6.55, "correction_included_in_hse06_ev": 1.3, "bonds_of_the_added_S": "N at 1.87, Si at 2.08, Si at 2.22 Å", "new_bonds_between_anions": ["N11–S110 at 1.87 Å"], "other_minima": [{"uncorrected_energy_over_this_in_hse06_ev": -0.14, "unpaired_electrons": 2, "carriers": "some trapped elsewhere in the film"}, {"uncorrected_energy_over_this_in_hse06_ev": -0.04, "unpaired_electrons": 2, "carriers": "some trapped elsewhere in the film"}], "unpaired_electrons_tried_in_either_method": [0, 2], "starts": {"HSE06": 3, "r²SCAN": 14}, "largest_force_ev_per_angstrom": 0.018, "relaxed_positions_of_atoms_that_moved_over_0.15_angstrom": {"N11": [1.13, 10.6, 1.25], "N27": [1.0, 2.89, 0.07], "O59": [8.64, 9.98, 2.94], "O60": [8.32, 1.45, 2.07], "Si73": [2.45, 10.37, 2.61], "Si88": [8.38, 8.88, 4.12], "Si92": [0.57, 2.86, 9.04], "Si99": [0.61, 1.27, 0.31], "Si100": [9.23, 0.54, 3.02], "Si104": [0.8, 8.84, 0.33], "S110": [11.33, 0.78, 2.3]}}, {"charge": "+1", "unpaired_electrons": 1, "carriers": "on or beside the defect", "lowest_of_the_charges_tried_at_fermi_levels": "below 0.18 eV", "formation_energy_in_r2scan_ev": 5.36, "correction_included_in_hse06_ev": 0.37, "bonds_of_the_added_S": "Si at 2.10, Si at 2.11 Å", "atoms_with_most_spin": [{"atom": "S110", "spin": 0.54}, {"atom": "N11", "spin": 0.29, "from_the_added_atom_angstrom": 2.5, "bonds": "Si at 1.80, Si at 1.82, Si at 1.82 Å"}], "other_minima": [{"uncorrected_energy_over_this_in_hse06_ev": -0.2, "unpaired_electrons": 1, "carriers": "some trapped elsewhere in the film"}], "unpaired_electrons_tried_in_either_method": [1], "starts": {"HSE06": 2, "r²SCAN": 13}, "largest_force_ev_per_angstrom": 0.03, "relaxed_positions_of_atoms_that_moved_over_0.15_angstrom": {"N25": [9.73, 1.01, 4.62], "N27": [1.05, 2.81, 0.07], "Si99": [0.62, 1.16, 0.36], "Si100": [9.29, 0.64, 3.02], "S110": [11.2, 1.26, 2.38]}}, {"charge": "0", "unpaired_electrons": 0, "lowest_of_the_charges_tried_at_fermi_levels": "above 0.18 eV and below 4.38 eV", "formation_energy_in_r2scan_ev": 4.98, "bonds_of_the_added_S": "Si at 2.06, Si at 2.07 Å", "unpaired_electrons_tried_in_either_method": [0], "starts": {"HSE06": 1, "r²SCAN": 10}, "largest_force_ev_per_angstrom": 0.014, "relaxed_positions_of_atoms_that_moved_over_0.15_angstrom": {"N1": [5.86, 0.63, 3.56], "N20": [11.41, 1.09, 9.36], "N27": [1.1, 2.75, 0.06], "O60": [7.99, 1.64, 2.79], "Si92": [0.65, 2.76, 9.05], "Si99": [0.54, 1.1, 0.35], "Si100": [9.3, 0.71, 3.0], "S110": [9.99, 1.53, 1.23]}}, {"charge": "−1", "unpaired_electrons": 1, "carriers": "on or beside the defect", "lowest_of_the_charges_tried_at_fermi_levels": "above 4.38 eV", "formation_energy_in_r2scan_ev": 8.6, "correction_included_in_hse06_ev": 0.17, "bonds_of_the_added_S": "Si at 2.05, Si at 2.12 Å", "atoms_with_most_spin": [{"atom": "Si99", "spin": 0.53, "from_the_added_atom_angstrom": 2.1, "bonds": "N at 1.84, N at 1.85, N at 1.89, S at 2.12 Å"}, {"atom": "N27", "spin": 0.12, "from_the_added_atom_angstrom": 2.8, "bonds": "Si at 1.66, Si at 1.67, Si at 1.89 Å"}, {"atom": "N11", "spin": 0.12, "from_the_added_atom_angstrom": 3.1, "bonds": "Si at 1.71, Si at 1.74, Si at 1.85 Å"}], "unpaired_electrons_tried_in_either_method": [1], "starts": {"HSE06": 1, "r²SCAN": 18}, "largest_force_ev_per_angstrom": 0.053, "relaxed_positions_of_atoms_that_moved_over_0.15_angstrom": {"N1": [5.85, 0.62, 3.55], "N11": [1.07, 10.39, 1.19], "N13": [1.82, 3.42, 7.92], "N20": [11.52, 1.1, 9.41], "N27": [0.91, 3.0, -0.01], "O51": [1.81, 5.45, 0.5], "O60": [8.0, 1.62, 2.76], "O65": [1.32, 4.04, 2.61], "Si92": [0.61, 2.79, 9.04], "Si99": [0.78, 1.18, 0.46], "S110": [10.08, 1.51, 1.23]}}]}